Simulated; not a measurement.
{"formula": "Mg4FeRh5", "space_group": "P4/mmm", "property": "magnetic moments under pressure", "method": {"name": "r²SCAN, from cells of slightly less and more volume with the shape and atoms relaxed, at 0 K", "program": "dft", "known_error": "In our tests of r²SCAN on three strongly magnetic metals, the net moment's fall with pressure was within 12% of the measured one in two of them, but three times too small in YFe₂, and in 29 crystals whose d ln m/d ln V was 1 or more, another meta-GGA found no magnetic order in half, and typically differed by a factor of two in the rest."}, "notes": ["The remaining notes are on the crystal's structure and ground state.", "r²SCAN puts the magnetic metals Cr, Fe and Co too low in energy beside many of their compounds, so one that has been made can seem unstable, most of all where that element is among its competing phases.", "r²SCAN can give a metal moments that are too large, or that the real one lacks, and can choose the wrong order."], "values": {"log_moment_slope_with_log_volume": 0.33, "hydrostatic_bulk_modulus_GPa": 140}, "structure": {"cell": {"a": 3.065, "c": 15.384}, "sites": [["Mg", "2g", 0, 0, 0.1975], ["Mg", "2g", 0, 0, 0.3987], ["Fe", "1a", 0, 0, 0], ["Rh", "1d", 0.5, 0.5, 0.5], ["Rh", "2h", 0.5, 0.5, 0.0921], ["Rh", "2h", 0.5, 0.5, 0.2972]], "relaxed_in": "r²SCAN", "starting_structure": "a calculated one from the Alexandria database"}, "ground_state": {"method": "r²SCAN", "program": "dft", "energy_above_hull_meV_per_atom": 3, "magnetic_order": "ferromagnetic"}, "notes_on_the_results": {"notes": ["With 2% less and more volume (steps of 0.02 in ln V), and the shape and atoms relaxed, in the same magnetic order, the pressure changes by +2.93 and −2.67 GPa, which is a bulk modulus of 140 GPa. Each 1% of volume changes a by 0.31% and c by 0.39%.", "The integral of the spin density's size, which is 0.54 μB per atom, changes by −0.66% when squeezed and by +0.66% when stretched, so d ln m/d ln V is 0.33. The net moment changes by −0.014 and +0.013 μB per formula unit."]}, "run_times": {"this_property": ["r²SCAN relaxation in a fixed cell, 5 runs (10 atoms, 676 k-points, spin-polarised): from 17 s (1 step) to 27 s (3 steps) on 16 vCPUs (AMD EPYC), summing to 1.8 min."]}}